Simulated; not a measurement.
{"formula": "CaZnOSe", "space_group": "Pnma", "property": "effective masses", "method": {"name": "r²SCAN without spin–orbit coupling or phonons, as the bare bands' conductivity masses, averaged over each edge's carriers at 300 K", "program": "The DFT code and BoltzTraP2 26.3.1", "known_error": "In our tests against HSE06 with spin–orbit coupling, r²SCAN's mean masses were 8% off for the electrons of 12 semiconductors and 13% off for the holes of nine, which were mostly too light."}, "notes": ["A carrier's mass is the harmonic mean over directions.", "The distance to the next band is the least at one k-point, among the states within 0.1 eV of the edge.", "The remaining notes are on the crystal's structure and ground state.", "The gap in r²SCAN is typically 20 to 30% too narrow, by our tests."], "structure": {"cell": {"a": 5.887, "b": 3.872, "c": 13.339}, "sites": [["Ca", "4c", 0.2426, 0.25, 0.0961], ["Zn", "4c", 0.1456, 0.25, 0.8081], ["O", "4c", 0.3106, 0.25, 0.6839], ["Se", "4c", 0.2397, 0.25, 0.4141]], "relaxed_in": "r²SCAN", "starting_structure": "a calculated one from the Open Quantum Materials Database"}, "values": {"electron_mass_mₑ": 0.26, "electron_masses_by_direction_mₑ": {"along b": 0.23, "along c": 0.26, "along a": 0.31}, "electron_density_of_states_mass_mₑ": 0.26, "effective_density_of_conduction_states_at_300_K_per_cm3": 3.3e+18, "conduction_bottom_at": "Γ", "distance_to_the_next_conduction_band_eV": 1.21, "hole_mass_mₑ": 0.51, "hole_masses_by_direction_mₑ": {"along b": 0.2, "along c": 1.7, "along a": 2.2}, "hole_density_of_states_mass_mₑ": 0.86, "effective_density_of_valence_states_at_300_K_per_cm3": 2e+19, "valence_top_at": "Γ", "distance_to_the_next_valence_band_eV": 0.07}, "ground_state": {"method": "r²SCAN", "program": "dft", "energy_above_hull_meV_per_atom": 36, "magnetic_order": "none"}, "run_times": {"this_property": ["r²SCAN single point with band energies, 6 runs (16 atoms, 30 k-points): from 17 s (bands at 98 k-points) to 58 s (bands at 320 k-points) on 16 vCPUs, summing to 2.9 min.", "BoltzTraP2, band interpolation and Boltzmann transport (16 atoms, 5 bands, 603 irreducible k-points): 22 s on 4 vCPUs (Intel Xeon).", "Together these used 47 vCPU-minutes."]}}